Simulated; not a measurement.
{"formula": "CsTl2AsCl6", "space_group": "R-3", "property": "band gap", "method": {"name": "HSE06, without phonons or spin–orbit coupling, but for the values that name the coupling", "program": "dft", "known_error": "In our tests on ten halides of Tl or Pb, HSE06 without spin–orbit coupling missed the measured gap by 0.3 eV on average, either way."}, "notes": ["The change that spin–orbit coupling makes to the gap is from HSE06 made self-consistent with it.", "In our tests on five halides of Tl or Pb, HSE06's gap with the coupling was 0.4 to 1.0 eV narrower than the measured one.", "Coordinates of k are in the reciprocal axes of the conventional cell."], "structure": {"cell": {"a": 8.219, "c": 16.764}, "sites": [["Cs", "3a", 0, 0, 0], ["Tl", "6c", 0, 0, 0.2697], ["As", "3b", 0, 0, 0.5], ["Cl", "18f", 0.0153, 0.2548, 0.5866]], "relaxed_in": "r²SCAN+rVV10", "starting_structure": "a calculated one from the Alexandria database"}, "values": {"band_gap_eV": 4.23, "gap_type": "indirect", "valence_top_at": "zone-boundary point k = (0, 0, 1.5)", "conduction_bottom_at": "zone-boundary point k = (0.5, 0, 0.5)", "least_direct_gap_eV": 4.41, "least_direct_gap_at": "zone-boundary point k = (0.5, 0, 0.5)", "band_gap_with_spin_orbit_eV": 4.06, "least_direct_gap_with_spin_orbit_eV": 4.25}, "ground_state": {"method": "r²SCAN+rVV10", "program": "dft", "energy_above_hull_meV_per_atom": 87, "band_gap_eV": 3.65, "band_gap_with_spin_orbit_eV": 3.48, "magnetic_order": "none"}, "notes_on_the_results": {"notes": ["The remaining notes are on the crystal's structure and ground state.", "The crystal's relaxation began in space group R3 with 10 atoms in the primitive cell, and ended within 0.03 Å of the higher symmetry of space group R-3."]}, "run_times": {"this_property": ["HSE06 single point with band energies, 2 runs (10 atoms): 17 s (16 k-points, bands at 2 k-points) and 24 s (3×3×3 k-mesh, bands at 3 k-points) on 16 vCPUs (Intel Xeon).", "HSE06+SOC single point with band energies (10 atoms, 16 k-points, bands at 2 k-points): 2.3 min on 16 vCPUs (Intel Xeon).", "Together these used 47 vCPU-minutes."]}}